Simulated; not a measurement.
{"formula": "CdZn2AsI3", "space_group": "Pm", "property": "band gap", "method": {"name": "HSE06, without phonons or spin–orbit coupling, but for the values that name the coupling", "program": "dft", "known_error": "In our tests on 150 semiconductors to which it gave 1 to 4 eV, HSE06 missed the measured gap by 0.3 eV on average, and was up to about 1 eV too narrow in ionic ones."}, "notes": ["The change that spin–orbit coupling makes to the gap is from HSE06 made self-consistent with it.", "In our tests on 16 gaps under 4 eV, HSE06 with the coupling was 0.2 eV narrower than measured on average, and it can be 1 eV narrower in an ionic crystal."], "structure": {"cell": {"a": 7.02, "b": 4.234, "c": 7.631, "beta": 90.81}, "sites": [["Cd", "1a", 0, 0, 0], ["Zn", "1a", 0.4684, 0, 0.7325], ["Zn", "1b", 0.0285, 0.5, 0.583], ["As", "1a", 0.1323, 0, 0.6909], ["I", "1a", 0.6036, 0, 0.0533], ["I", "1b", 0.132, 0.5, 0.231], ["I", "1b", 0.6319, 0.5, 0.5566]], "relaxed_in": "r²SCAN+rVV10", "starting_structure": "a calculated one, made by putting other elements into a structure from the Materials Project or the Crystallography Open Database and relaxing it with the learned potential PET-OMat"}, "values": {"band_gap_eV": 2.33, "gap_type": "direct", "valence_top_at": "Γ", "conduction_bottom_at": "Γ", "least_direct_gap_eV": 2.33, "band_gap_with_spin_orbit_eV": 2.21, "least_direct_gap_with_spin_orbit_eV": 2.21}, "ground_state": {"method": "r²SCAN+rVV10", "program": "dft", "energy_above_hull_meV_per_atom": 13, "band_gap_eV": 1.87, "band_gap_with_spin_orbit_eV": 1.77, "magnetic_order": "none"}, "run_times": {"this_property": ["HSE06 single point with band energies (7 atoms, 48 k-points, bands at 2 k-points): 22 s on 16 vCPUs (Intel Xeon).", "HSE06 single point (7 atoms, 18 k-points): 19 s on 16 vCPUs (Intel Xeon).", "HSE06+SOC single point (7 atoms, 18 k-points): 44 s on 16 vCPUs (AMD EPYC).", "Together these used 23 vCPU-minutes."]}}